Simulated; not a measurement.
{"formula": "Ti7In3", "space_group": "C2/m", "property": "altermagnetism and spin splitting", "method": {"name": "r²SCAN", "program": "dft", "known_error": "Its classing of a given order agreed with a second analysis for all 137 antiferromagnets in our tests, so it is as sure as the calculated order and structure."}, "notes": ["The remaining notes are on the crystal's structure and ground state.", "r²SCAN can give a metal moments that are too large, or that the real one lacks, and can choose the wrong order."], "values": {"is_altermagnet": false, "largest_spin_moment_within_a_sphere_μB": 0.97}, "structure": {"cell": {"a": 15.032, "b": 4.185, "c": 5.966, "beta": 99.29}, "sites": [["Ti", "2a", 0, 0, 0], ["Ti", "4i", 0.2023, 0, 0.587], ["Ti", "4i", 0.3994, 0, 0.214], ["Ti", "4i", 0.4105, 0, 0.7195], ["In", "2c", 0, 0, 0.5], ["In", "4i", 0.197, 0, 0.1023]], "relaxed_in": "r²SCAN", "starting_structure": "a calculated one from the Alexandria database"}, "ground_state": {"method": "r²SCAN", "program": "dft", "energy_above_hull_meV_per_atom": 30, "magnetic_order": "antiferromagnetic"}, "notes_on_the_results": {"notes": ["In the calculated order, spins are parallel out to 2.95 Å, and opposed in all of the Ti1–Ti3 pairs at 2.99 Å and in none of the Ti2–Ti3 pairs at 3.98 Å. That leaves out the Ti atoms with smaller moments. An element's sites are numbered as they come in the structure. The real crystal's pattern can be another.", "It isn't an altermagnet, since a translation takes one spin's atoms to the other's, which makes the two spins' bands the same at every k-point. None of the orders that were searched is one."]}}